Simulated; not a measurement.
{"formula": "PbV(OH)2F3", "space_group": "P-1", "property": "band gap", "method": {"name": "HSE06, without phonons or spin–orbit coupling, but for the values that name the coupling", "program": "dft", "known_error": "In our tests on seven magnetic oxides of Ti or V, HSE06's gap was 0.9 to 2.2 eV wider than the measured one."}, "notes": ["Whether the gap is direct is judged in the zone of the magnetic cell, which is twice as large as the crystal's primitive cell and folds its bands.", "Excitations within a partly filled d shell can absorb light far below this gap.", "That is with the moments along c, and is only an estimate, since a magnet's band edges may be other states in the two methods.", "The remaining notes are on the crystal's structure and ground state.", "r²SCAN+U+rVV10 can choose the wrong magnetic order, or give one to a crystal that really has none."], "values": {"band_gap_eV": 3.43, "gap_type": "indirect", "least_direct_gap_eV": 3.49, "band_gap_with_spin_orbit_eV": 3.41, "sizes_of_the_largest_moments_within_atomic_spheres_μB": {"V": 1.52}}, "structure": {"cell": {"a": 5.132, "b": 6.24, "c": 6.988, "alpha": 74.61, "beta": 88.07, "gamma": 72.08}, "sites": [["Pb", "2i", 0.2063, 0.1839, 0.1877], ["V", "2i", 0.161, 0.3092, 0.6739], ["O", "2i", 0.1065, 0.6473, 0.5562], ["O", "2i", 0.1024, 0.6063, 0.1252], ["H", "2i", 0.2742, 0.6934, 0.5421], ["H", "2i", 0.2744, 0.6445, 0.1256], ["F", "2i", 0.2021, 0.9827, 0.7807], ["F", "2i", 0.4459, 0.278, 0.8739], ["F", "2i", 0.4427, 0.2375, 0.4889]], "relaxed_in": "r²SCAN+U+rVV10 (U = 1 eV on V)", "starting_structure": "a calculated one from the Open Quantum Materials Database"}, "ground_state": {"method": "r²SCAN+U+rVV10", "program": "dft", "energy_above_hull_meV_per_atom": 4, "band_gap_eV": 1.79, "band_gap_with_spin_orbit_eV": 1.77, "magnetic_order": "antiferromagnetic"}, "notes_on_the_results": {"notes": ["The gap with spin–orbit coupling is HSE06's, less the 0.02 eV that the coupling takes from the gap in r²SCAN+U+rVV10 on this structure."]}, "run_times": {"this_property": ["HSE06 single point with band energies (36 atoms, 18 k-points, bands at 7 k-points, spin-polarised): 2.4 min on 16 vCPUs (Intel Xeon)."]}}